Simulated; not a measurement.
{"formula": "Ba4PtTi2O10", "space_group": "Cmce", "property": "point defect", "of": {"defect": "N on O's site", "site": ["O", "16g", 0.2251, 0.1095, 0.9615]}, "method": {"name": "DD-RSH-CAM supercell at one k-point, with the atoms held where r²SCAN left them after a search in PBEsol, and corrected for its size", "program": "VASP 6.6.1, with our DFT code for the band gap and the permittivities, and pydefect 0.10.1 for the correction", "known_error": "Four deep acceptors' levels were 0.4 to 1.2 eV deeper than measured."}, "notes": ["Each charge's spin was chosen at a k-point that splits degenerate levels, and in PBEsol unless another came close there, so a higher one may be the true one. Only the nearest neighbours are listed, so longer bonds may be left out.", "The remaining notes are on the crystal's structure and ground state.", "In our tests on compounds of Rh, Ir, Pd, Pt or Au with oxygen or a halogen, the gap in r²SCAN was typically 30 to 50% narrower than HSE06's, which may itself be too wide.", "With spin–orbit coupling a gap in r²SCAN is usually too narrow, so it needn't be nearer the real one than the gap without."], "caution": "Some of these results are doubtful; see the notes after them.", "structure": {"cell": {"a": 5.786, "b": 13.403, "c": 13.134}, "sites": [["Ba", "8f", 0, 0.0306, 0.3593], ["Ba", "8f", 0, 0.2346, 0.1049], ["Pt", "4a", 0, 0, 0], ["Ti", "8f", 0, 0.1368, 0.8444], ["O", "8e", 0.25, 0.3767, 0.25], ["O", "8f", 0, 0.0352, 0.151], ["O", "8f", 0, 0.2302, 0.351], ["O", "16g", 0.2251, 0.1095, 0.9615]], "relaxed_in": "r²SCAN", "starting_structure": "a calculated one from the Materials Project"}, "values": {"host_band_gap_eV": 5.16, "stable_charges": [1, 0, -1], "transition_levels": [{"charges": "+1/0", "above_valence_band_eV": 1.81, "below_conduction_band_eV": 3.35}, {"charges": "0/-1", "above_valence_band_eV": 2.8, "below_conduction_band_eV": 2.36}]}, "ground_state": {"method": "r²SCAN", "program": "our DFT code", "energy_above_hull_meV_per_atom": 0, "magnetic_order": "none"}, "notes_on_the_results": {"notes": ["Charges from +1 to −1 were calculated, in a supercell of 102 atoms whose images lie 11.0 Å apart. There, at one mean-value k-point, away from Γ, VASP relaxed 13 defect structures with PBEsol, and then, with r²SCAN, the best at each charge that the defect held. A relaxation stops, often at its first step in the second functional, once it is predicted to gain under 4 meV more in the first or 8 meV in the second, and that gain is counted. One that runs out of steps may have up to 50 meV left. The size correction (after Kumagai and Oba) uses a static permittivity of 17 to 35 by axis. Of three sites it is on the one that is lowest at a charge of −1, by 0.32 and 0.60 eV in PBEsol. Its other charges were started only there, and on another site its levels may differ. Of the four sites that O has, only three were calculated.", "VASP then ran DD-RSH-CAM on three of the defect's structures and on the perfect cell, with the atoms held. Those are the states that were stable in r²SCAN or might become so, and the hybrid hasn't tested any other charge. The valence-band top is the perfect cell's highest level, moved by r²SCAN's step from its k-point to the true top, and the gap of 5.2 eV is DD-RSH-CAM's by our DFT code. These values leave out spin–orbit coupling, which narrows the ground state's gap by 0.11 eV. DD-RSH-CAM's share of exact exchange falls from 100% at short range to 22% at long range, which is the inverse of the crystal's electronic permittivity, and is half way between at 0.3 Å. Where a band edge is made of d levels whose shell isn't full, DD-RSH-CAM's gap can be far too wide: by 1 to 3 eV in the monoxides from MnO to NiO (Liu et al., 2020, J. Phys.: Condens. Matter 32, 015502). In our tests it is 0.7 eV too wide in TiO₂, whose shell is empty, and in LiCoO₂, whose cobalt has no moment, it is 6.5 eV where HSE06 gives 4.2.", "As the Fermi level rises through the gap, the defect's charge goes from +1 to 0, then −1. (+1/0) lies 1.81 eV above the valence-band top and 3.35 eV below the conduction-band bottom. (0/−1) lies 2.80 eV above the valence-band top and 2.36 eV below the conduction-band bottom.", "Counting from the valence-band top, the study from r²SCAN's energies, in HSE06's gap of 3.7 eV, has (+1/0) at 1.06 eV; (0/−1) at 1.76 eV. That puts (+1/0) 2.64 eV and (0/−1) 1.95 eV below HSE06's conduction-band bottom.", "At a charge of −1, it has 1 Ti at 1.94 Å, 1 Pt at 2.04 Å and 3 Ba at 2.74 to 2.83 Å, where O had 1 Pt at 2.03 Å, 1 Ti at 2.05 Å and 3 Ba at 2.77 to 2.84 Å. At a charge of 0, with one unpaired electron and 75% of the atoms' spin on one N, it has 1 Pt at 1.96 Å, 1 Ti at 2.12 Å and 3 Ba at 2.85 to 2.90 Å, where O had 1 Pt at 2.03 Å, 1 Ti at 2.05 Å and 3 Ba at 2.77 to 2.84 Å. At a charge of +1, with two unpaired electrons and 69% of the atoms' spin on one N, it has 1 Pt at 1.87 Å, 1 Ti at 2.30 Å and 3 Ba at 2.90 to 2.95 Å, where O had 1 Pt at 2.03 Å, 1 Ti at 2.05 Å and 3 Ba at 2.77 to 2.84 Å.", "At a charge of +1, DD-RSH-CAM leaves a force of 1.0 eV/Å, net of any in the perfect cell, on an atom, so that state might gain up to some tenths of an eV by relaxing.", "The remaining notes are on the crystal's structure and ground state.", "The ground state's band edges weren't searched for again with spin–orbit coupling, so its gap with that may be too wide."]}, "run_times": {"this_property": ["Our DFT code, r²SCAN DFPT permittivity and Born charges with their ground state (34 atoms, 30 k-points, further k-points of its own for the field's response): 55 s on 16 vCPUs (AMD EPYC).", "Our DFT code, RPA@r²SCAN dielectric matrix at one q-point with its ground state (34 atoms, 3 k-points, 2,124 empty bands, 100 eV screening cutoff): 1.7 min on 16 vCPUs (Intel Xeon).", "Our DFT code, DD-RSH-CAM single point (34 atoms, 24 k-points): 2.8 min on 32 vCPUs (AMD EPYC).", "Our DFT code, DD-RSH-CAM's screened stand-in single point with band energies (34 atoms, 24 k-points, bands at 1 k-point): 3.2 min on 32 vCPUs (AMD EPYC).", "Our DFT code, HSE06 single point with band energies (34 atoms, 24 k-points, bands at 1 k-point): 3.3 min on 32 vCPUs (AMD EPYC).", "Our DFT code, r²SCAN single point with band energies (34 atoms, 75 k-points, bands at 4 k-points): 15 s on 16 vCPUs (AMD EPYC).", "Our DFT code, r²SCAN DFPT Γ-point phonons, permittivity and Born charges with their ground state (34 atoms, 30 k-points, further k-points of its own for the field's response): 3.3 min on 16 vCPUs (AMD EPYC).", "pydefect, finite-size charge corrections, 14 runs: 2 to 4 s each on 4 vCPUs, summing to 40 s.", "Its runs, timed or not, include those on the perfect crystal, and the semilocal search for the defect's structures."]}}